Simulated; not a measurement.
{"formula": "PuNi2GeH", "space_group": "Cmcm", "property": "plasma frequency and Fermi velocity", "method": {"name": "r²SCAN", "program": "The DFT code and BoltzTraP2 26.3.1", "known_error": "In our tests on 28 metals, its plasma frequencies missed the measured ones by 13% in the median and were mostly too high, most of all in the magnets Fe and FeSn, at 1.7 and 2.6 times the measured."}, "notes": ["BoltzTraP2 interpolated the bands from 565 irreducible k-points. The sums over the Fermi surface are at 300 K, without spin–orbit coupling, averaged over magnetic domains. The plasma frequency is Drude's, unscreened. All electrons are taken to have one mean free path λ, which isn't calculated. Correlations that make electrons heavier are left out.", "In reality an actinide's 5f bands are much changed by spin–orbit coupling and by correlation, which are left out, so these figures are only a rough guide wherever those bands reach the Fermi level.", "These are the figures of the magnetic order that is given, and can change much with that order.", "The remaining notes are on the crystal's structure and ground state.", "A partly filled 5f shell has several states in r²SCAN, and a calculation can end in one that is up to 0.1 eV per atom above the lowest, with another gap and another ranking of the magnetic orders. In our tests, r²SCAN's volumes for metals with moments on plutonium ran from 6% too small to 10% too large.", "The ground state's moments on plutonium are the spins alone, without the orbital moments that spin–orbit coupling brings. The real moments on plutonium, and their order, may be quite different, and in many such metals they vanish.", "DFT can miss strong correlation in the 5f bands of plutonium, so the real states at the Fermi level may be quite different.", "r²SCAN can give a metal moments that are too large, or that the real one lacks, and can choose the wrong order."], "caution": "The crystal's structure or ground state is in some doubt; see the notes after the results.", "structure": {"cell": {"a": 3.913, "b": 10.373, "c": 6.6}, "sites": [["Pu", "4c", 0, 0.4298, 0.25], ["Ni", "8f", 0, 0.1625, 0.0553], ["Ge", "4c", 0, 0.7135, 0.25], ["H", "4a", 0, 0, 0]], "relaxed_in": "r²SCAN", "starting_structure": "a calculated one from the Alexandria database"}, "values": {"plasma_frequency_eV": 2.22, "rms_fermi_velocity_1e5_m_per_s": 2.19, "resistivity_times_mean_free_path_1e-16_ohm_m2": 23.6, "lowest_plasma_frequency_eV": 1.78, "highest_plasma_frequency_eV": 2.66, "resistivity_times_mean_free_path_along_best_axis_1e-16_ohm_m2": 17.5, "resistivity_times_mean_free_path_along_worst_axis_1e-16_ohm_m2": 35.3}, "ground_state": {"method": "r²SCAN", "program": "dft", "energy_above_hull_meV_per_atom": 11, "magnetic_order": "antiferromagnetic", "kind_of_order_is_decided_in_this_method": false}, "notes_on_the_results": {"notes": ["The plasma frequency is 2.66 eV along a, 2.11 along b and 1.78 along c, with a root mean square of 2.22. On their own k-mesh, these sums have 0.53 states per eV and atom at the Fermi level.", "The resistivity times λ is 17.5 × 10⁻¹⁶ Ω m² along a, 24.2 along b and 35.3 along c, with a harmonic mean of 23.6.", "The remaining notes are on the crystal's structure and ground state.", "The magnetic order is undecided, since the lowest states are too close to rank with confidence.", "In its magnetic order, a distortion strains the crystal by up to 0.3%, which is averaged out in the structure that is given.", "Spin–orbit coupling takes the ground state's density of states at the Fermi level from 0.56 to 0.71 per eV per atom."]}, "run_times": {"this_property": ["r²SCAN single point with band energies, 6 runs (20 atoms, 405 k-points, spin-polarised): from 2.5 min (bands at 282 k-points) to 5.8 min (bands at 320 k-points) on 16 vCPUs, summing to 27 min.", "BoltzTraP2, band interpolation and Boltzmann transport, 3 runs (20 atoms, 28 bands): from 6 s (242 irreducible k-points) to 10 s (565 irreducible k-points) on 4 vCPUs (AMD EPYC), summing to 23 s.", "Together these used 7.2 vCPU-hours."]}}